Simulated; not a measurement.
{"formula": "ScMgTi", "space_group": "P4/nmm", "property": "magnetic ordering temperature, exchange couplings and magnons", "method": {"name": "r²SCAN linear response, with a classical Monte Carlo", "program": "The DFT code and UppASD 6.0.2"}, "notes": ["The spins are turned slightly, with all the electrons free to relax, and the energy is mapped on E = −Σ J e·e over pairs of unit vectors, so a positive J favours parallel spins.", "The Curie–Weiss temperature is much rougher than an ordering temperature, and can have the wrong sign where couplings compete.", "A coupling's neighbours are the number of such pairs that an atom of its first site has, on average.", "The remaining notes are on the crystal's structure and ground state.", "r²SCAN can give a metal moments that are too large, or that the real one lacks, and can choose the wrong order."], "caution": "Some of these results are doubtful; see the notes after them.", "values": {"neel_temperature_K": null, "mean_field_temperature_K": null, "curie_weiss_temperature_K": -453, "model_keeps_the_order": null, "magnon_bandwidth_meV": null, "mean_spins_with_what_they_induce_μB": {"Ti": 1.44}, "chief_couplings": [{"pair": "Ti–Ti", "distance_Å": 2.91, "neighbours": 2, "spins": "opposed", "J_meV": -15.7}, {"pair": "Ti–Ti", "distance_Å": 2.91, "neighbours": 2, "spins": "parallel", "J_meV": -10.7}, {"pair": "Ti–Ti", "distance_Å": 3.16, "neighbours": 4, "spins": "opposed", "J_meV": -29.5}, {"pair": "Ti–Ti", "distance_Å": 4.47, "neighbours": 2, "spins": "parallel", "J_meV": -4.2}, {"pair": "Ti–Ti", "distance_Å": 4.47, "neighbours": 2, "spins": "parallel", "J_meV": -1.7}, {"pair": "Ti–Ti", "distance_Å": 5.33, "neighbours": 8, "spins": "half opposed", "J_meV": 6.8}, {"pair": "Ti–Ti", "distance_Å": 6.32, "neighbours": 4, "spins": "parallel", "J_meV": 4.1}, {"pair": "Ti–Ti", "distance_Å": 7.06, "neighbours": 4, "spins": "opposed", "J_meV": 1.9}, {"pair": "Ti–Ti", "distance_Å": 7.06, "neighbours": 4, "spins": "opposed", "J_meV": 0.5}, {"pair": "Ti–Ti", "distance_Å": 8.93, "neighbours": 2, "spins": "parallel", "J_meV": 1.7}, {"pair": "Ti–Ti", "distance_Å": 8.93, "neighbours": 2, "spins": "parallel", "J_meV": 1.0}, {"pair": "Ti–Ti", "distance_Å": 11.27, "neighbours": 2, "spins": "parallel", "J_meV": -1.3}, {"pair": "Ti–Ti", "distance_Å": 11.27, "neighbours": 2, "spins": "opposed", "J_meV": -0.9}]}, "structure": {"origin_choice": 2, "cell": {"a": 3.158, "c": 12.915}, "sites": [["Sc", "2c", 0.25, 0.25, 0.2324], ["Mg", "2c", 0.25, 0.25, 0.5847], ["Ti", "2c", 0.25, 0.25, 0.9275]], "relaxed_in": "r²SCAN", "starting_structure": "a calculated one from the Alexandria database"}, "ground_state": {"method": "r²SCAN", "program": "dft", "energy_above_hull_meV_per_atom": 54, "magnetic_order": "antiferromagnetic"}, "notes_on_the_results": {"notes": ["The state that began with all its spins parallel has moments of quite other sizes, and lies 52 meV per spin above this order in r²SCAN, which is far less than in the model. So its spins don't follow the model, and none of these values can be relied on.", "In this calculation it is a metal.", "All of one atom's couplings add up to: Ti +123 meV. In such a sum each counts as positive where it favours this order. The model fades them out between 12 and 24 Å, and each sum is of the faded ones, though the chief couplings are given whole. Pairs that the crystal's symmetry relates have different couplings in this order, which no Heisenberg model on a rigid lattice would give. One cause may be that the order strains the cell, so that the pairs' lengths differ from those listed by up to 0.05 Å. The couplings are therefore averaged, and then add up to: Ti +118 meV. In the model, parallel spins lie 118 meV per spin above this order, with the structure held.", "Cooled in UppASD, the model ends in a collinear state that may be only another domain of the calculated order, 0.30 meV per spin below this order. That gain is 0.5% of the cooled state's energy. In that state the Ti–Ti pairs at 5.33 Å that are opposed in this order have a mean cosine of +0.97, and the Ti–Ti pairs at 5.33 Å that are parallel in this order have a mean cosine of −0.97. That is for the averaged couplings. With those that were calculated, a small turn lowers this order's energy.", "In a classical Monte Carlo (UppASD) the cooled state orders at 212 K, against 460 K in mean field. Since that state may not be the calculated order, neither of its temperatures is given as a value. In one direction its order has next to no stiffness, since its layers or chains are hardly coupled or since couplings cancel, and a lone layer or chain of such spins never quite orders. So the Monte Carlo's figure is only an estimate: the temperature at which the order spreads across the finite sample that was simulated, or across one of its layers. Whether and where the real crystal orders would depend on its anisotropy and on quantum fluctuations, which are left out.", "The response is on a k-mesh of 360 points, with a smearing of 0.1 eV.", "A metal's distant couplings converge slowly. In our test on 142 metals of up to 16 atoms, by the force theorem, a k-mesh 1.5 times as fine, with the couplings faded out by 36 Å, changed the mean-field temperature by a median 1%. It changed those stiffnesses and magnon speeds that we would give as values by a median 3%, and one in ten by over 14%, and it reversed the order's stability against small turns in 9 of the metals.", "The remaining notes are on the crystal's structure and ground state.", "In its magnetic order, a distortion strains the crystal by up to 0.8%, which is averaged out in the structure that is given."]}, "run_times": {"this_property": ["r²SCAN single point (12 atoms, 60 k-points, spin-polarised, light settings): 7 s on 4 vCPUs (AMD EPYC).", "r²SCAN single point with exchange couplings (12 atoms, 360 k-points, spin-polarised): 18 min on 16 vCPUs (Intel Xeon).", "UppASD, classical Heisenberg Monte Carlo temperature scan with the model's ground state (4 spins and 1,772 couplings per cell, supercells of some thousands of spins): 22 min on 2 vCPUs (AMD EPYC).", "Together these used 5.4 vCPU-hours."]}}